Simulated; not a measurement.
{"formula": "CdMnBr4", "space_group": "P2/m", "property": "magnetic ground state among collinear orders", "method": {"name": "r²SCAN+U+rVV10 (U = 1.7 eV on Mn)", "program": "dft", "known_error": "On oxides and halides with a U in our tests, it told rightly whether a magnet has a net moment or is an antiferromagnet in 158 of 184, missed measured ordered moments by 0.3 μB on average, and gave an order to 10 of 11 that really have none. Its competing phases and elements may have used any of our builds. Put on one zero, their energies agreed within 0.13 meV per atom in nine of ten, but about one magnetic run in fifty ended in another state."}, "notes": ["The moments are spins alone, and a site's is that within a sphere whose radius is about 0.4 of its atom's shortest bond.", "A label such as Br1 counts that element's sites, in the structure's order.", "In our tests on five chlorides and bromides, the gap in r²SCAN with a U was up to 1.5 eV too narrow."], "caution": "Some of these results are doubtful; see the notes after them.", "values": {"magnetic_order": "antiferromagnetic", "kind_of_order_is_decided_in_this_method": true, "net_moment_μB_per_formula_unit": 0.0, "site_moments_μB": {"Mn": [4.57, -4.57], "Br1": [0.04, -0.04]}, "list_of_orders": [{"order": "the ground state's order (spins opposed in none of the Mn–Mn pairs at 3.92 Å, all at 6.26 Å and all at 6.81 Å)", "energy_meV_per_magnetic_atom": -0.9}, {"order": "spins opposed in none of the Mn–Mn pairs at 3.92 Å, none at 6.26 Å and all at 6.81 Å", "energy_meV_per_magnetic_atom": -0.9}, {"order": "spins opposed in none of the Mn–Mn pairs at 3.92 Å, all at 6.26 Å and none at 6.81 Å", "energy_meV_per_magnetic_atom": -0.4}, {"order": "parallel spins", "energy_meV_per_magnetic_atom": 0}, {"order": "spins opposed in all of the Mn–Mn pairs at 3.92 Å, all at 6.26 Å and none at 6.81 Å", "energy_meV_per_magnetic_atom": 1.2}]}, "structure": {"cell": {"a": 6.264, "b": 3.918, "c": 6.805, "beta": 90.05}, "sites": [["Cd", "1a", 0, 0, 0], ["Mn", "1f", 0, 0.5, 0.5], ["Br", "2m", 0.2436, 0, 0.3412], ["Br", "2n", 0.2486, 0.5, 0.8257]], "relaxed_in": "r²SCAN+U+rVV10 (U = 1.7 eV on Mn)", "starting_structure": "a calculated one from the Alexandria database"}, "ground_state": {"method": "r²SCAN+U+rVV10", "program": "dft", "energy_above_hull_meV_per_atom": 3}, "notes_on_the_results": {"notes": ["By their coarse meshes of k-points, the list's energies can be several meV off.", "Spins are parallel out to 3.92 Å, and opposed in all of the Mn–Mn pairs at 6.26 Å and in all at 6.81 Å. The spins form alternating (101) layers, 4.6 Å apart.", "This is the lowest state found from 13 collinear starts. The list's distances and energies, per Mn, are from rougher runs with fewer k-points, on the structure relaxed from parallel spins. With the full k-points, and relaxed only where that promised a gain, this state lies 0.9 meV per Mn below parallel spins. Relaxing this order promised next to no gain, so its structure is the one to which the parallel start relaxed. The list leaves out further states, from +1.2 up."]}}